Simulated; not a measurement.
{"step": "N–H + H′₂ → N–H′ + HH′", "site": "a dangling bond on N, backed by two Si", "place": "1.9 Å into the amorphous SiO₂ from interface 2, Si(001) under nitrided SiO₂", "stack": "nitrided SiO₂ on Si(001)", "model": "The clean cell has 262 atoms and is 12.2 × 12.2 Å in the plane. It repeats 18 Å of Si and 12 Å of amorphous SiO₂, with no vacuum. In the plane the Si has r²SCAN's lattice constant (a = 5.444 Å). The film is one small, fully bonded network of about 2.3 g/cm³, which stands in for the glass. It has six N atoms near interface 1 and three near interface 2, but its band edges and permittivity are taken as the pure oxide's. The channel's atoms with one, two and three bonds to O or N number 4, 4 and 2 at interface 1, and 4, 6 and 1 at interface 2. The cell is one of 48 networks that were annealed by switching bonds under a model of springs, with five H atoms on chosen sorts of site. The learned potential PET-MAD relaxed the lowest, and r²SCAN chose among eight for a low energy, a clean gap, a small field in the channel and a usual density. The cell was aged until 47 anneals and pushes with PET-MAD proposed nothing that r²SCAN put 0.01 eV lower. r²SCAN then relaxed its atoms and its period. A real interface has many local structures, and this is only one.", "method": "Plane-wave PAW DFT in our DFT code, with waves that fade out about a cutoff of 510 eV and end at 561, the one k-point (¼, ¼, ¼) and 0.01 eV of Gaussian smearing. A model of springs sketched routes for this step, with its possible partners and the sides from which they meet. PET-MAD and another learned potential followed those, and proposed 2 routes. The meta-GGA r²SCAN took a single point at each one's top, and relaxed the ends of each, with all atoms free in a fixed lattice. It ran a climbing-image nudged elastic band of five inner images on 1 of them. The screened hybrid HSE06 then relaxed that route's ends and band again. The values in the double range-separated hybrid HISS are single points on HSE06's structures. The values in r²SCAN+rVV10 and the GGA RPBE are single points on r²SCAN's structures. The periodic images of each stage's fitted dipole are removed by this study's own model of layered dielectrics. Every functional's start, top and end were solved with a search for lower electronic states. This is one step at one site of one model, and another mechanism can be lower. The energies have no vibrations, tunnelling or temperature.", "known_errors": "Against 10 measured activation energies of H₂'s reaction with dangling bonds and of the H's loss, with zero-point terms, HSE06 was 0.35 eV off on average (16% of their size). That missed our marks, but beat predicting no change between like cases. The others' mean misses were: HISS 0.36 eV (17%), r²SCAN 0.39 eV (18%). At the Si and Ge of a channel, its barriers counted from H₂ in the gas were on average 0.33 eV too low (21%), and its energies to free an H atom 0.48 eV too high (18%). Some of the measured barriers count from H₂ dissolved in the oxide, which could move that first error by 0.1 eV (6%) either way. Those are all in Si, SiGe, SiC or SiO₂, and no other material's, passivant's or step's energy was checked. In 162 cases drawn at random, a wider search from another seed found a top over 0.1 eV lower in r²SCAN for 11, by up to 1.05 eV (65% of its barrier). In 124 cases, VASP's r²SCAN barrier on the same structures differed by 0.01 eV on average (0.9%).", "conventions": "The reaction energy is the end's less the start's. Each is this route's own local minimum, with the reactants or the products side by side, and their lowest form can lie well under it. Atoms keep their numbers in the clean stack, but for added ones and the site's own H, which follow those, and z runs across the layers. Each near atom is given in one periodic image, so a bond may cross the cell's edge. An IAO charge is an atom's charge in our DFT code's intrinsic atomic orbitals.", "bonds_in_HSE06": {"broken": ["N145–H263", "H264–H265"], "formed": ["N145–H264", "H263–H265"]}, "barrier_eV": {"HSE06": 3.6, "HISS": 3.81, "r²SCAN": 3.55, "r²SCAN+rVV10": 3.53, "RPBE": 3.53}, "reverse_barrier_eV": {"HSE06": 3.6, "HISS": 3.81, "r²SCAN": 3.55, "r²SCAN+rVV10": 3.53, "RPBE": 3.52}, "reaction_energy_eV": {"HSE06": 0.0, "HISS": 0.0, "r²SCAN": 0.0, "r²SCAN+rVV10": 0.0, "RPBE": 0.0}, "eV over the neutral passivated site alone and H₂ in the gas": {"start": {"HSE06": 0.07, "HISS": 0.05, "r²SCAN": 0.0, "r²SCAN+rVV10": -0.11, "RPBE": 0.25}, "top": {"HSE06": 3.68, "HISS": 3.86, "r²SCAN": 3.55, "r²SCAN+rVV10": 3.43, "RPBE": 3.77}, "end": {"HSE06": 0.07, "HISS": 0.05, "r²SCAN": 0.0, "r²SCAN+rVV10": -0.11, "RPBE": 0.25}}, "agreement_of_the_functionals": {"spread_of_the_barrier": "0.28 eV, or 8% of HSE06's barrier", "all_give_the_reaction_energy_one_sign": true}, "paths": {"HSE06": {"distance_along_it_angstrom": [0.0, 1.23, 2.28, 3.36, 4.38, 5.52, 6.45], "uncorrected_energy_eV": [0.0, 0.09, 0.46, 3.6, 0.49, 0.06, 0.0], "lengths_angstrom": {"N145–H263": [1.01, 1.01, 1.01, 1.56, 2.23, 2.89, 3.41], "N145–H264": [3.71, 2.86, 2.33, 1.56, 1.01, 1.01, 1.01], "H263–H265": [2.8, 2.34, 1.89, 0.94, 0.74, 0.74, 0.74], "H264–H265": [0.74, 0.74, 0.74, 0.96, 1.93, 2.59, 2.99]}}, "r²SCAN": {"distance_along_it_angstrom": [0.0, 1.54, 3.05, 4.53, 5.64, 6.38, 7.12], "uncorrected_energy_eV": [0.0, 0.19, 3.55, 0.17, 0.01, 0.03, 0.0], "lengths_angstrom": {"N145–H263": [1.01, 1.01, 1.56, 2.6, 3.16, 3.18, 3.34], "N145–H264": [3.63, 2.64, 1.57, 1.01, 1.01, 1.01, 1.01], "H263–H265": [2.74, 2.13, 0.95, 0.74, 0.74, 0.74, 0.74], "H264–H265": [0.74, 0.74, 0.96, 2.28, 2.8, 3.1, 2.93]}}}, "hydrogen's_vibrations_in_r²SCAN": {"moving_atoms_with_all_others_held": ["H263", "H264", "H265"], "harmonic_modes_per_cm": {"start": [181, 249, 259, 283, 322, 418, 1126, 3429, 4406], "top": ["2277i", 413, 521, 774, 839, 1232, 1433, 2349, 2771], "end": [174, 246, 256, 284, 319, 410, 1124, 3434, 4409]}, "zero_point_energy_to_add_eV": {"barrier": {"H": -0.021, "D": -0.015}, "reverse_barrier": {"H": -0.02, "D": -0.014}, "reaction_energy": {"H": -0.001, "D": -0.001}}}, "rates": {"about": "Estimates as (kT/h) exp(−barrier/kT), with any zero-point term above, and with no entropy or tunnelling. They are for atoms that already lie as at that end, so the supply of a reactant isn't in them. A barrier under 0.15 eV has none, nor has a path with no top between its ends, or an end that is held or that lies over a dip. The isotope ratio is from the harmonic partition functions of the modes above. An error of 0.1 eV is a factor of 18 at 125 °C, and of 6 at 400 °C.", "forward at 125 °C": {"log10_per_second": {"HSE06": -32.4, "HISS": -35.0, "r²SCAN": -31.8, "r²SCAN+rVV10": -31.5, "RPBE": -31.5}, "spread_in_decades": 3.5, "rate_over_that_with_D_for_every_moving_H": 2.7}, "forward at 400 °C": {"log10_per_second": {"HSE06": -13.6, "HISS": -15.2, "r²SCAN": -13.3, "r²SCAN+rVV10": -13.1, "RPBE": -13.1}, "spread_in_decades": 2.1, "rate_over_that_with_D_for_every_moving_H": 2.4}, "reverse at 125 °C": {"log10_per_second": {"HSE06": -32.4, "HISS": -35.1, "r²SCAN": -31.8, "r²SCAN+rVV10": -31.5, "RPBE": -31.4}, "spread_in_decades": 3.7, "rate_over_that_with_D_for_every_moving_H": 2.7}, "reverse at 400 °C": {"log10_per_second": {"HSE06": -13.7, "HISS": -15.2, "r²SCAN": -13.3, "r²SCAN+rVV10": -13.1, "RPBE": -13.1}, "spread_in_decades": 2.1, "rate_over_that_with_D_for_every_moving_H": 2.4}}, "electrons_in_HSE06": {"gap of Si, eV": 1.13, "start": {"iao_charges": {"H263": 0.32, "H264": 0.0, "H265": 0.0, "N145": -1.08}}, "top": {"iao_charges": {"H263": 0.28, "H264": 0.29, "H265": -0.01, "N145": -1.19}}, "end": {"iao_charges": {"H263": 0.0, "H264": 0.32, "H265": 0.0, "N145": -1.08}}}, "ends_in_HSE06": {"start": [{"atom": "H263", "bonds_angstrom": {"N145": 1.011}}, {"atom": "H264", "bonds_angstrom": {"H265": 0.743}}, {"atom": "H265", "bonds_angstrom": {"H264": 0.743}}, {"atom": "N145", "bonds_angstrom": {"H263": 1.011, "Si167": 1.704, "Si170": 1.707}, "bond_angles_degrees": [114.6, 115.2, 130.1]}], "end": [{"atom": "H263", "bonds_angstrom": {"H265": 0.743}}, {"atom": "H264", "bonds_angstrom": {"N145": 1.011}}, {"atom": "H265", "bonds_angstrom": {"H263": 0.743}}, {"atom": "N145", "bonds_angstrom": {"H264": 1.011, "Si167": 1.704, "Si170": 1.707}, "bond_angles_degrees": [114.6, 115.2, 130.1]}]}, "near_atoms_in_HSE06_angstrom": {"start": {"H265": [0.11, 1.4, 0.56], "H263": [0.76, -1.31, 0.29], "H264": [-0.32, 1.47, -0.04], "N145": [1.72, -1.61, 0.37], "O242": [-1.18, -1.2, 1.55], "O256": [-0.34, -0.72, -2.27], "O188": [0.88, -0.06, 2.65], "Si149": [-1.9, -0.22, -2.06], "O261": [2.55, 0.49, -1.21], "Si167": [2.88, -0.39, 0.11], "Si154": [-2.31, -1.82, 0.57], "O225": [-1.86, 1.4, -2.02], "Si4": [-0.56, -0.73, 2.99], "O224": [3.0, 0.65, 1.37], "O217": [-1.68, -3.09, -0.23], "H136": [-1.42, 2.99, 1.74], "Si170": [1.93, -3.28, 0.65], "O238": [2.22, 3.01, -0.65], "O193": [0.79, -3.98, 1.57], "O259": [1.83, -4.07, -0.76], "O257": [4.29, -1.15, 0.01], "O258": [1.45, 4.1, 1.59], "O237": [3.35, -3.5, 1.42]}, "top, those over 0.1 Å from the start": {"H265": [0.0, 0.0, 0.0], "H263": [0.54, -0.54, 0.56], "H264": [0.56, -0.69, -0.35], "N145": [1.71, -1.53, 0.29], "O242": [-1.26, -1.23, 1.64], "Si170": [1.88, -3.18, 0.62], "O257": [4.36, -1.08, -0.03]}, "end, those over 0.1 Å from the start": {"H265": [-0.3, 1.46, -0.04], "H263": [0.12, 1.4, 0.56], "H264": [0.75, -1.31, 0.29]}}, "run_times": ["r²SCAN relaxation in our DFT code (262 atoms): 54 s on 16 vCPUs (AMD EPYC).", "r²SCAN single point with a search for lower states in our DFT code, 4 runs (262 to 264 atoms): 115 to 249 s each on 16 vCPUs (AMD EPYC, Intel Xeon).", "sketches of the reaction's routes from a model of springs: 3 s on 2 vCPUs (Intel Xeon).", "searches for saddles and their ends with a learned potential, and not DFT (264 atoms): 88 s on one shared H100.", "r²SCAN single point in our DFT code, 2 runs (264 atoms): 63 to 116 s each on 16 vCPUs (AMD EPYC, Intel Xeon).", "r²SCAN relaxation of a reaction's end in our DFT code, 4 runs (264 atoms): 67 to 230 s each on 16 vCPUs (AMD EPYC, Intel Xeon).", "search of the reaction's routes with the learned potential PET-MAD (264 atoms): 920 s on 16 vCPUs (Intel Xeon).", "r²SCAN elastic band in our DFT code (264 atoms): 1,907 s on 16 vCPUs (Intel Xeon).", "HSE06 relaxation in our DFT code (262 atoms): 19 s on one H200.", "HSE06 single point with a search for lower states in our DFT code (262 atoms): 33 s on one H200.", "HSE06 relaxation of a reaction's end in our DFT code, 2 runs (264 atoms): 319 to 853 s each on 16 vCPUs (AMD EPYC, Intel Xeon).", "HSE06 elastic band in our DFT code (264 atoms): 3,373 s on 32 vCPUs (Intel Xeon).", "HSE06 single point with a search for lower states in our DFT code, 3 runs (264 atoms): 37 to 41 s each on one H100.", "HISS single point with a search for lower states in our DFT code, 3 runs (264 atoms): 49 to 55 s each on one H100.", "HISS single point with a search for lower states in our DFT code (262 atoms): 62 s on one H200.", "RPBE single point with a search for lower states in our DFT code, 4 runs (262 to 264 atoms): 83 to 180 s each on 16 vCPUs (AMD EPYC, Intel Xeon).", "r²SCAN+rVV10 single point with a search for lower states in our DFT code, 4 runs (262 to 264 atoms): 92 to 225 s each on 16 vCPUs (AMD EPYC, Intel Xeon).", "r²SCAN displacements of hydrogen in our DFT code, 3 runs (264 atoms): 363 to 1,157 s each on 16 vCPUs (AMD EPYC, Intel Xeon)."]}